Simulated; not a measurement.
{"formula": "(N2H6)Br2·2H2O", "space_group": "P2_1/c", "property": "orbital make-up of the electronic states", "method": {"name": "r²SCAN+rVV10, with Löwdin's projections of the states", "program": "our DFT code", "known_error": "In our tests on 61 crystals, our DFT code and VASP agreed within 0.05 eV on a centre and 1 point on a share nine times in ten, but another choice of orbitals often changes a share by 10 to 60% of itself, and typically moves a centre by 0.1 eV, or by 0.3 for an early metal's d and 0.7 for a metal's p."}, "notes": ["Our DFT code projects the states on free atoms' orbitals, made orthogonal by Löwdin's method, and our own script averages over energy, so counts and shares are approximate.", "A shell's centre is the mean energy of the middle 80% of its filled states, over all its element's atoms, and its marks are the means around their 10% and 90% points. Its count includes its share of the bonds, so a formally empty shell has one too.", "What a shell has below the lowest energy that is counted, as in the 2s bands of N, O and F, is left out, so its count can be short.", "Energies are from the valence-band top, and states are counted down to −12 eV. A shell may have gaps between its marks, so its centre is a mean and needn't be a level. Weight in a distant band can pull a mark far out, and the centre too.", "The shares of the highest filled and the lowest empty state are means over any states that are degenerate with them. Those within 0.3 eV can differ, since a flatter band nearby can outweigh that state.", "The rest of the states lies in shells that aren't named, such as most elements' outer s, or in no orbital, as between the atoms.", "These states are calculated without spin–orbit coupling, which would split Br 4p.", "The remaining notes are on the crystal's structure and ground state.", "In a crystal of molecules, the gap in r²SCAN+rVV10 was typically 35 to 45% narrower than by G₀W₀ in our tests."], "caution": "The crystal's structure or ground state is in some doubt; see the notes after the results.", "structure": {"cell": {"a": 6.586, "b": 6.984, "c": 7.879, "beta": 115.57}, "sites": [["N", "4e", 0.0649, 0.0204, 0.4482], ["H", "4e", 0.0429, 0.5791, 0.184], ["H", "4e", 0.1395, 0.6062, 0.9291], ["H", "4e", 0.1868, 0.1224, 0.5248], ["H", "4e", 0.2616, 0.5889, 0.4852], ["H", "4e", 0.3734, 0.6945, 0.3726], ["O", "4e", 0.2297, 0.6803, 0.381], ["Br", "4e", 0.3362, 0.1292, 0.2121]], "relaxed_in": "r²SCAN+rVV10", "starting_structure": "a calculated one from the Materials Project"}, "values": {"filled_shells": {"N 2p": {"electrons_per_atom": 3.7, "centre_eV": -8.2, "lower_mark_eV": -9.8, "upper_mark_eV": -4.3}, "H 1s": {"electrons_per_atom": 0.4, "centre_eV": -7.62, "lower_mark_eV": -9.7, "upper_mark_eV": -4.2}, "O 2p": {"electrons_per_atom": 5.0, "centre_eV": -4.74, "lower_mark_eV": -7.8, "upper_mark_eV": -2.0}, "Br 4p": {"electrons_per_atom": 5.7, "centre_eV": -0.53, "lower_mark_eV": -1.1, "upper_mark_eV": -0.1}}, "shares_within_0.3_eV_of_the_valence_band_top_percent": {"Br 4p": 94, "O 2p": 3, "N 2p": 1, "H 1s": 1, "the rest": 1}, "shares_within_0.3_eV_of_the_conduction_band_bottom_percent": {"H 1s": 55, "N 2p": 4, "Br 4p": 2, "O 2p": 1, "the rest": 37}, "shares_of_the_highest_filled_state_percent": {"Br 4p": 92, "O 2p": 3, "N 2p": 2, "H 1s": 1, "the rest": 1}, "shares_of_the_lowest_empty_state_percent": {"H 1s": 58, "N 2p": 3, "Br 4p": 2, "O 2p": 1, "the rest": 37}}, "ground_state": {"method": "r²SCAN+rVV10", "program": "our DFT code", "energy_above_hull_meV_per_atom": 87, "magnetic_order": "none"}, "notes_on_the_results": {"notes": ["The remaining notes are on the crystal's structure and ground state.", "Learned potentials relaxed some other structures of this formula and put them higher, and DFT didn't calculate them, so one may still be lower."]}, "run_times": {"this_property": ["Our DFT code, r²SCAN+rVV10 single point with density of states (32 atoms, 4×4×4 k-mesh, 576-point k-mesh for the density of states): 36 s on 16 vCPUs (AMD EPYC)."]}}